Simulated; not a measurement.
{"formula": "Fe3Co4Ge", "space_group": "P4/mmm", "property": "phonon-limited electrical resistivity", "method": {"name": "An attempt at harmonic phonons and their coupling to each spin's electrons by linear response in PBEsol, without spin–orbit coupling, and then at the Boltzmann equation with the spins held as they came out, whose result our own script scales to the converged plasma energies", "program": "dft"}, "notes": ["Magnons and disorder of the spins are left out. They add to the resistivity and mix the two spins' currents, the more so the nearer the ordering temperature is, which isn't calculated here.", "These numbers are for spins that are held in order, which can itself make directions differ. If the real crystal orders only below 300 K, or not at all, then at 300 K its current isn't polarised, and any disordered moments may scatter more than the phonons do.", "It's in PBEsol since we don't run r²SCAN's linear response on magnets.", "The remaining notes are on the crystal's structure and ground state.", "r²SCAN puts the magnetic metals Cr, Fe and Co too low in energy beside many of their compounds, so one that has been made can seem unstable, most of all where that element is among its competing phases.", "r²SCAN can give a metal moments that are too large, or that the real one lacks, and can choose the wrong order."], "caution": "Some of these results are doubtful; see the notes after them.", "structure": {"cell": {"a": 4.029, "c": 5.691}, "sites": [["Fe", "1a", 0, 0, 0], ["Fe", "1b", 0, 0, 0.5], ["Fe", "1c", 0.5, 0.5, 0], ["Co", "4i", 0, 0.5, 0.2458], ["Ge", "1d", 0.5, 0.5, 0.5]], "relaxed_in": "r²SCAN", "starting_structure": "a calculated one from the Alexandria database"}, "values": {"resistivity_300K_microohm_cm": null}, "ground_state": {"method": "r²SCAN", "program": "dft", "energy_above_hull_meV_per_atom": 6, "magnetic_order": "ferromagnetic"}, "notes_on_the_results": {"notes": ["No value is given. Its Fermi surface has features that are too fine for the mesh. There were 2 runs, in which the phonons' mesh, the k-points and the Fermi surface's mesh stood for supercells of the following widths. At 11, 34 and 90 Å, the Fermi surface wasn't well resolved. At 11, 34 and 135 Å, the same happened. No larger mesh was tried, by our limits on a calculation's memory and time.", "The run's numbers follow all the same. They may be far off.", "The DFT code relaxed the crystal again in PBEsol, starting from the ground state's magnetic order, where its volume is 3.5% smaller. The moments within its atoms' spheres are 13% below the ground state's, and its net moment is 14.12 μB per formula unit, against the ground state's 15.78. Linear response gave its harmonic phonons and their coupling to each spin's electrons, on a mesh that stands for a supercell 11 Å wide.", "With the spins held as they came out, the Boltzmann equation gives a perfect crystal 6.71 μΩ cm from phonons at 300 K, as the inverse of its mean conductivity. It is 6.91 in the plane of a and b, and 6.35 along c. The mean free path, weighted by the current, is 21.5 nm.", "Carriers, in PBEsol: those of the majority spin have a plasma energy of 4.91 eV and 0.19 states per eV per atom, with λ = 0.15 and λ_tr = 0.16. Those of the minority have a plasma energy of 2.30 eV and 0.64 states per eV per atom, with λ = 0.77 and λ_tr = 0.81. λ_tr counts each collision by how much it turns the current.", "By Ziman's formula, each spin's conductivity goes as its plasma energy squared over λ_tr. If only phonons scatter, and no collision flips a spin, the current's spin polarisation is then +92%.", "By Drude's formula, the resistivity is scaled from the plasma energies on the Fermi surface's mesh to the converged ones. On half as many points along each axis of that mesh, it differs by up to 2%. For any spin that carries much of the current, the full mesh's density of states is within 3% of the converged one. These numbers are from the run at 11, 34 and 135 Å. At q = (0.5, 0, 0), q = (0.5, 0, 0.5), q = (0.5, 0.5, 0) and q = (0.5, 0.5, 0.5) in the reciprocal axes of the cell that is given, where a distortion would double the primitive cell, the phonons are merely interpolated, so an instability there could be missed."], "on_the_method": {"known_error": "It leaves out magnons and disorder of the spins, and in our tests it gave 0.24 to 0.79 times the measured resistivities of seven magnets that are ordered at 300 K, and Fe's current a polarisation of 21%, against 77% measured in a film (arXiv:2412.20531). Those runs had passed the checks that this one failed."}}, "run_times": {"this_property": ["PBEsol single point, 2 runs (8 atoms, spin-polarised): 7 s (96 k-points) and 36 s (972 k-points) on 4 vCPUs (Intel Xeon).", "PBEsol relaxation (8 atoms, 392 k-points, spin-polarised, 7 steps): 24 s on 4 vCPUs (Intel Xeon).", "PBEsol DFPT electron–phonon coupling with its ground state and Boltzmann resistivity, 2 runs (8 atoms, 486 k-points, 18-point q-mesh, spin-polarised): 36 min (9,216-point fine k- and q-mesh) and 1.7 h (31,104-point fine k- and q-mesh) on 60 vCPUs (Intel Xeon).", "Together these used 140 vCPU-hours."]}}